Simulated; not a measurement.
{"series": "surface segregation, as the dopant changes (crystal: Ge; face: (001)-2×1; cover: none; strain: strained by −3.0% in its plane; in a cell of four dimers)", "what_changes": "the dopant", "about": "These values are gathered from the members' own records, and the series may have further members that aren't given here. A pair of members is compared in the methods that have both. The methods disagree on it if two put it in opposite orders, each by more than any stated margin, and it's otherwise too close to tell if one is within that margin. Signs are counted likewise. A percentage is null where the mean size is within the margin. Agreement between methods doesn't show that they're right.", "quantities": [{"quantity": "the segregation energy from a deep layer to the lowest site in the outermost layer of the atoms that it replaces, with any cover left in place, in eV", "methods_and_checks": ["Plane-wave PAW DFT on slabs in the DFT code, with no zero-point terms. The structures were relaxed with r²SCAN+rVV10, and any other method is a single point on those. This sort of step missed our check against measurements. Against 6 measured segregation enthalpies on Si(001) and Ge(001), r²SCAN+rVV10 was off by 0.29 eV on average (53% of their mean size), and too low in 4. On the same structures the error was 0.30 eV (53%) in HSE06-D3(BJ), 0.26 eV (47%) in rev-vdW-DF2, 0.28 eV (51%) in RPBE. Of 9 differences over 0.3 eV between those cases, r²SCAN+rVV10 had the right sign in 8, and was off by 0.39 eV (72%) on average. The references are all one laboratory's, from growth that may not have reached equilibrium, and no compound was checked. RPBE has no dispersion term, so can put a state that dispersion binds, as it does a large adsorbed molecule, far too high. The methods' agreement is therefore also counted without it. "], "members": [{"member": "Al", "r²SCAN+rVV10": -0.33, "HSE06-D3(BJ)": -0.37, "rev-vdW-DF2": -0.21, "RPBE": -0.25}, {"member": "As", "note": "Its own record lists a doubt.", "r²SCAN+rVV10": -1.4, "HSE06-D3(BJ)": -1.23, "rev-vdW-DF2": -1.38, "RPBE": -1.48}, {"member": "B", "note": "Its own record lists a doubt.", "r²SCAN+rVV10": 0.55, "HSE06-D3(BJ)": 0.63, "rev-vdW-DF2": 0.69, "RPBE": 0.65}, {"member": "Bi", "note": "Its own record lists a doubt.", "r²SCAN+rVV10": -2.31, "HSE06-D3(BJ)": -2.09, "rev-vdW-DF2": -2.22, "RPBE": -2.36}, {"member": "C", "note": "Its own record lists a doubt.", "r²SCAN+rVV10": -0.22, "HSE06-D3(BJ)": -0.17, "rev-vdW-DF2": 0.0, "RPBE": -0.02}, {"member": "Ga", "r²SCAN+rVV10": -0.37, "HSE06-D3(BJ)": -0.43, "rev-vdW-DF2": -0.33, "RPBE": -0.4}, {"member": "In", "note": "Its own record lists a doubt.", "r²SCAN+rVV10": -1.1, "HSE06-D3(BJ)": -1.13, "rev-vdW-DF2": -0.99, "RPBE": -1.08}, {"member": "N", "note": "Its own record lists a doubt. On a finer k-mesh, r²SCAN+rVV10 gives -1.85 eV.", "r²SCAN+rVV10": -1.99, "HSE06-D3(BJ)": -1.96, "rev-vdW-DF2": -1.79, "RPBE": -1.86}, {"member": "P", "note": "Its own record lists a doubt.", "r²SCAN+rVV10": -1.16, "HSE06-D3(BJ)": -1.02, "rev-vdW-DF2": -1.12, "RPBE": -1.23}, {"member": "Pb", "note": "Its own record lists a doubt.", "r²SCAN+rVV10": -1.4, "HSE06-D3(BJ)": -1.3, "rev-vdW-DF2": -1.34, "RPBE": -1.41}, {"member": "S", "note": "Its own record lists a doubt. The program warned of one of its states in HSE06-D3(BJ).", "r²SCAN+rVV10": -3.19, "HSE06-D3(BJ)": -3.47, "rev-vdW-DF2": -2.61, "RPBE": -2.66}, {"member": "Sb", "note": "Its own record lists a doubt. On a finer k-mesh, r²SCAN+rVV10 gives -1.68 eV. Its deep reference's carrier is trapped far from the dopant, so the value depends on that depth. The program warned of one of its states in rev-vdW-DF2.", "r²SCAN+rVV10": -1.78, "HSE06-D3(BJ)": -1.51, "rev-vdW-DF2": -1.83, "RPBE": -1.87}, {"member": "Se", "note": "Its own record lists a doubt. The program warned of one of its states in HSE06-D3(BJ).", "r²SCAN+rVV10": -3.23, "HSE06-D3(BJ)": -3.46, "rev-vdW-DF2": -2.66, "RPBE": -2.71}, {"member": "Si", "r²SCAN+rVV10": 0.23, "HSE06-D3(BJ)": 0.28, "rev-vdW-DF2": 0.22, "RPBE": 0.23}, {"member": "Sn", "note": "Its own record lists a doubt.", "r²SCAN+rVV10": -0.62, "HSE06-D3(BJ)": -0.56, "rev-vdW-DF2": -0.62, "RPBE": -0.63}, {"member": "Te", "note": "Its own record lists a doubt.", "r²SCAN+rVV10": -3.65, "HSE06-D3(BJ)": -3.82, "rev-vdW-DF2": -3.07, "RPBE": -3.14}], "agreement": {"margin": 0.03, "all methods but RPBE": {"on_each_member's_sign": {"agree": 15, "disagree": 0, "too_close_to_tell": 1}, "on_each_pair's_order": {"agree": 116, "disagree": 3, "too_close_to_tell": 1}}, "all methods": {"on_each_member's_sign": {"agree": 15, "disagree": 0, "too_close_to_tell": 1}, "on_each_pair's_order": {"agree": 116, "disagree": 3, "too_close_to_tell": 1}}, "HSE06-D3(BJ) against r²SCAN+rVV10": {"on_each_member's_sign": {"agree": 16, "disagree": 0}, "on_each_pair's_order": {"agree": 117, "disagree": 1, "too_close_to_tell": 2}, "mean_difference": 0.0225, "mean_absolute_difference_as_percent_of_the_mean_size": 8.4, "mean_absolute_difference_in_changes_between_members_as_percent_of_their_mean_size": 12.0}, "rev-vdW-DF2 against r²SCAN+rVV10": {"on_each_member's_sign": {"agree": 15, "disagree": 0, "too_close_to_tell": 1}, "on_each_pair's_order": {"agree": 118, "disagree": 1, "too_close_to_tell": 1}, "mean_difference": 0.169, "mean_absolute_difference_as_percent_of_the_mean_size": 12.0, "mean_absolute_difference_in_changes_between_members_as_percent_of_their_mean_size": 15.3}, "RPBE against r²SCAN+rVV10": {"on_each_member's_sign": {"agree": 15, "disagree": 0, "too_close_to_tell": 1}, "on_each_pair's_order": {"agree": 118, "disagree": 0, "too_close_to_tell": 2}, "mean_difference": 0.109, "mean_absolute_difference_as_percent_of_the_mean_size": 10.3, "mean_absolute_difference_in_changes_between_members_as_percent_of_their_mean_size": 15.7}}}, {"quantity": "the segregation energy from a deep layer to the lowest site in the second outermost layer of the atoms that it replaces, with any cover left in place, in eV", "methods_and_checks": ["Plane-wave PAW DFT on slabs in the DFT code, with no zero-point terms. The structures were relaxed with r²SCAN+rVV10, and any other method is a single point on those. This sort of step missed our check against measurements. Against 6 measured segregation enthalpies on Si(001) and Ge(001), r²SCAN+rVV10 was off by 0.29 eV on average (53% of their mean size), and too low in 4. On the same structures the error was 0.30 eV (53%) in HSE06-D3(BJ), 0.26 eV (47%) in rev-vdW-DF2, 0.28 eV (51%) in RPBE. Of 9 differences over 0.3 eV between those cases, r²SCAN+rVV10 had the right sign in 8, and was off by 0.39 eV (72%) on average. The references are all one laboratory's, from growth that may not have reached equilibrium, and no compound was checked. RPBE has no dispersion term, so can put a state that dispersion binds, as it does a large adsorbed molecule, far too high. The methods' agreement is therefore also counted without it. "], "members": [{"member": "Al", "r²SCAN+rVV10": -0.07, "HSE06-D3(BJ)": -0.06, "rev-vdW-DF2": -0.02, "RPBE": -0.05}, {"member": "As", "note": "Its own record lists a doubt.", "HSE06-D3(BJ)": -0.56, "rev-vdW-DF2": -0.84, "RPBE": -0.92}, {"member": "B", "note": "Its own record lists a doubt.", "r²SCAN+rVV10": 0.07, "HSE06-D3(BJ)": 0.1, "rev-vdW-DF2": 0.1, "RPBE": 0.03}, {"member": "Bi", "note": "Its own record lists a doubt.", "r²SCAN+rVV10": -1.03, "HSE06-D3(BJ)": -0.88, "rev-vdW-DF2": -1.15, "RPBE": -1.26}, {"member": "C", "note": "Its own record lists a doubt.", "r²SCAN+rVV10": -0.34, "HSE06-D3(BJ)": -0.24, "rev-vdW-DF2": -0.38, "RPBE": -0.39}, {"member": "Ga", "r²SCAN+rVV10": 0.02, "HSE06-D3(BJ)": 0.0, "rev-vdW-DF2": 0.02, "RPBE": -0.02}, {"member": "In", "note": "Its own record lists a doubt.", "r²SCAN+rVV10": -0.42, "HSE06-D3(BJ)": -0.38, "rev-vdW-DF2": -0.43, "RPBE": -0.48}, {"member": "N", "note": "Its own record lists a doubt. On a finer k-mesh, r²SCAN+rVV10 gives -1.06 eV.", "r²SCAN+rVV10": -1.21, "HSE06-D3(BJ)": -1.06, "rev-vdW-DF2": -1.28, "RPBE": -1.29}, {"member": "P", "note": "Its own record lists a doubt.", "r²SCAN+rVV10": -0.7, "HSE06-D3(BJ)": -0.58, "rev-vdW-DF2": -0.85, "RPBE": -0.93}, {"member": "Pb", "note": "Its own record lists a doubt.", "r²SCAN+rVV10": -0.59, "HSE06-D3(BJ)": -0.41, "RPBE": -0.69}, {"member": "S", "note": "Its own record lists a doubt. The program warned of one of its states in HSE06-D3(BJ).", "r²SCAN+rVV10": -1.79, "HSE06-D3(BJ)": -2.03, "rev-vdW-DF2": -1.58, "RPBE": -1.57}, {"member": "Sb", "note": "Its own record lists a doubt. On a finer k-mesh, r²SCAN+rVV10 gives -0.75 eV. Its deep reference's carrier is trapped far from the dopant, so the value depends on that depth. The program warned of one of its states in rev-vdW-DF2.", "r²SCAN+rVV10": -0.86, "HSE06-D3(BJ)": -0.67, "rev-vdW-DF2": -1.08, "RPBE": -1.12}, {"member": "Se", "note": "Its own record lists a doubt. The program warned of one of its states in HSE06-D3(BJ).", "r²SCAN+rVV10": -1.73, "HSE06-D3(BJ)": -1.95, "rev-vdW-DF2": -1.52, "RPBE": -1.53}, {"member": "Si", "r²SCAN+rVV10": 0.03, "HSE06-D3(BJ)": 0.06, "rev-vdW-DF2": 0.03, "RPBE": 0.02}, {"member": "Sn", "note": "Its own record lists a doubt.", "r²SCAN+rVV10": -0.28, "HSE06-D3(BJ)": -0.2, "rev-vdW-DF2": -0.3, "RPBE": -0.3}, {"member": "Te", "note": "Its own record lists a doubt.", "r²SCAN+rVV10": -2.07, "HSE06-D3(BJ)": -2.25, "rev-vdW-DF2": -1.8, "RPBE": -1.86}]}]}